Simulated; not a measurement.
{"material": "amorphous B₅₄Si₄₆ at 2.346 g/cm³", "family": "covalent amorphous films", "design": {"base": "B", "second": "Si", "second_percent": 46, "third": null, "third_percent": 0, "fourth": null, "fourth_percent": 0, "packing": 99}, "nominal_atomic_percent": {"B": 54.0, "Si": 46.0}, "method": "One cell of this glass, which learned potentials quenched from the melt and DFT then relaxed. One cell's values scatter about the glass's. Springs hindered gas molecules from forming while it was hot, and where there is Si they also hinder any O from bonding to C or H. The density is an input. So fast a quench leaves far more dangling bonds than a real film has, and the composition may really crystallise or unmix. VASP then calculated the cells in r²SCAN+rVV10 at one k-point, without spin. A cell counts as relaxed if no force is over 0.15 eV/Å. A learned potential proposes how the ions follow a strain or a field, and directions in which it slides are pinned. That can leave one cell's modulus a fifth too high. The moduli are Voigt's averages, an upper bound. Neighbours are counted within 0.4 Å of the sum of their covalent radii but not across four-membered rings, and their means are over the atoms other than hydrogen. The mean bond length averages each kind of bond's median, and leaves out bonds to hydrogen. The formation energy is from the elements' crystals and molecules, whose runs had their own cutoff and k-meshes, with no correction. The electrons' responses are plain r²SCAN's. The spectrum is of independent electrons on a finer mesh, with the empty bands raised by HSE06's shift. The index is at 633 nm, from ε∞ in a finite field, with that spectrum's dispersion. A defect's absorption can pull a cell's index below √ε∞.", "check_against_measurements": {"summary": "Against measurements on deposited films, at their measured densities, this method's mean error, and its root-mean-square error in a change, were: Young's modulus 15% high and 31% (9 cases, and 4 with no value); index 31% high and 76% (10 cases, and 7 with no value); dielectric constant κ 4% low and 23% (13 cases, and 1 with no value). Over amorphous materials of all sorts, they were 1% high and 2% for 50 bond lengths, and 1% high and 13% for 53 coordination numbers. The index did no better than predicting no change. No formation energy or thermal conductivity was compared.", "properties": {"Young's modulus": {"bar": "missed, with an error in a change of 31%, against a bar of 22% and 143% for predicting no change", "least_change_taken_as_resolved": "37%"}, "dielectric constant κ": {"bar": "missed, with an error in a change of 23%, against a bar of 15% and 40% for predicting no change", "least_change_taken_as_resolved": "27%"}, "mean bond length": {"bar": "missed, with an error in a change of 2.7% among films, against a bar of 2% and 22% for predicting no change", "least_change_taken_as_resolved": "4%"}, "mean coordination number": {"bar": "missed, with an error in a change of 13% (15% among films), against a bar of 10% and 69% for predicting no change", "least_change_taken_as_resolved": "17%"}}, "failed": {"refractive index": "an error in a change of 76%, against a bar of 3.5% and 18% for predicting no change"}}, "atoms_in_the_cell": {"B": 54, "Si": 46}, "density_g_per_cm3": 2.346, "youngs_modulus_gpa": 173.114, "mean_coordination": 4.9, "mean_bond_length_angstrom": 2.015, "formation_energy_ev_per_atom": 0.304, "pressure_gpa": -2.098, "bulk_modulus_gpa": 103.435, "shear_modulus_gpa": 70.887, "hse06_gap_between_levels_at_gamma_ev": 0.304, "failures": ["It gave no response to a field. Its ε∞ was very uneven or far too large, as a level in the gap can make it, and is left out."], "structure_from_the_learned_potential": {"cubic_cell_side_angstrom": 10.991, "positions_angstrom": {"B": [[9.632, 2.468, 0.574], [8.074, 8.157, 1.318], [3.722, 8.978, 5.915], [5.014, 2.687, 2.335], [7.026, 3.124, 9.244], [9.424, 2.813, 2.352], [9.256, 5.557, 10.08], [6.972, 3.779, 7.558], [2.973, 1.501, 8.283], [4.75, 0.572, 4.291], [5.444, 4.562, 7.255], [4.602, 3.423, 3.902], [9.923, 10.483, 10.268], [6.248, 2.706, 3.619], [3.776, 7.513, 6.821], [7.576, 5.775, 3.143], [0.735, 8.748, 8.816], [2.64, 3.077, 8.896], [10.153, 1.41, 3.16], [10.414, 6.247, 8.931], [0.077, 3.017, 3.012], [10.043, 4.587, 8.75], [10.835, 9.369, 7.48], [6.76, 2.033, 7.858], [1.57, 0.616, 7.775], [7.503, 9.338, 2.4], [4.181, 1.053, 2.403], [1.719, 2.368, 7.618], [8.931, 8.371, 2.807], [6.137, 4.64, 8.916], [5.526, 3.407, 10.074], [0.148, 1.723, 7.827], [1.621, 9.842, 7.884], [6.001, 1.733, 9.477], [3.061, 0.952, 3.761], [5.357, 2.328, 5.136], [5.919, 1.182, 2.719], [8.517, 7.097, 3.999], [10.469, 6.759, 10.564], [3.361, 2.525, 2.951], [10.673, 3.666, 1.405], [3.131, 9.092, 7.478], [7.787, 8.883, 4.061], [4.659, 9.935, 4.895], [0.304, 2.5, 0.061], [0.816, 7.19, 9.516], [9.208, 1.113, 1.694], [3.564, 2.288, 4.753], [5.681, 2.934, 6.683], [10.735, 0.171, 2.01], [7.892, 7.942, 8.868], [8.682, 6.694, 2.185], [10.324, 0.792, 0.348], [6.402, 1.129, 4.372]], "Si": [[8.797, 3.54, 10.079], [10.035, 0.07, 8.352], [6.865, 9.56, 8.438], [6.698, 6.25, 1.18], [10.165, 2.642, 6.283], [9.844, 0.752, 4.994], [7.289, 6.189, 9.753], [7.814, 3.816, 3.167], [0.054, 8.683, 10.896], [1.755, 3.227, 1.657], [6.402, 6.844, 4.369], [5.056, 7.914, 1.575], [0.68, 10.528, 6.057], [3.578, 0.293, 0.617], [9.439, 6.446, 5.721], [4.98, 10.076, 7.065], [8.865, 4.419, 7.036], [3.941, 4.557, 8.645], [1.337, 0.855, 0.753], [5.738, 8.88, 3.556], [7.901, 0.39, 7.381], [5.287, 6.294, 6.294], [3.985, 8.084, 8.968], [8.676, 8.807, 10.497], [3.032, 5.132, 0.809], [0.671, 6.332, 4.98], [4.826, 1.318, 7.636], [1.169, 1.251, 3.085], [6.523, 10.967, 10.413], [0.557, 3.248, 9.199], [4.719, 9.423, 10.767], [2.712, 6.311, 9.78], [5.174, 4.096, 0.896], [4.128, 5.382, 4.258], [1.476, 8.0, 3.417], [7.36, 0.206, 1.666], [9.61, 7.731, 7.719], [2.296, 3.355, 5.951], [10.029, 5.585, 1.088], [2.658, 5.81, 6.166], [3.962, 1.968, 10.017], [3.227, 6.708, 2.505], [7.75, 10.724, 5.114], [10.756, 9.133, 2.231], [0.432, 3.979, 4.703], [2.411, 9.871, 4.572]]}}, "structure_relaxed_by_dft": {"cubic_cell_side_angstrom": 10.991, "positions_angstrom": {"B": [[9.628, 2.448, 0.593], [8.036, 8.158, 1.289], [3.736, 8.965, 6.03], [5.14, 2.795, 2.364], [7.04, 3.133, 9.253], [9.485, 2.809, 2.375], [9.298, 5.57, 10.078], [6.955, 3.787, 7.567], [2.966, 1.548, 8.236], [4.64, 0.648, 4.224], [5.418, 4.557, 7.29], [4.732, 3.528, 3.934], [10.049, 10.447, 10.264], [6.316, 2.72, 3.678], [3.636, 7.474, 6.856], [7.582, 5.756, 3.188], [1.188, 8.455, 8.341], [2.596, 3.079, 8.912], [10.176, 1.373, 3.173], [10.43, 6.258, 8.898], [0.133, 2.968, 3.021], [10.025, 4.576, 8.751], [10.917, 9.322, 7.483], [6.778, 2.028, 7.867], [1.581, 0.662, 7.629], [7.423, 9.351, 2.387], [4.207, 1.231, 2.399], [1.696, 2.409, 7.568], [8.839, 8.39, 2.828], [6.16, 4.669, 8.922], [5.544, 3.424, 10.074], [0.121, 1.72, 7.787], [1.529, 9.969, 7.668], [6.003, 1.746, 9.514], [3.098, 1.255, 3.716], [5.384, 2.371, 5.149], [5.952, 1.233, 2.738], [8.428, 7.109, 4.025], [10.505, 6.853, 10.511], [3.473, 2.764, 2.94], [10.733, 3.674, 1.389], [2.991, 8.93, 7.665], [7.666, 8.945, 4.051], [4.254, 9.985, 4.615], [0.3, 2.484, 0.074], [0.98, 7.16, 9.43], [9.223, 1.109, 1.718], [3.57, 2.494, 4.722], [5.679, 2.908, 6.706], [10.749, 0.128, 2.035], [7.924, 7.968, 8.865], [8.647, 6.69, 2.161], [10.326, 0.771, 0.356], [6.3, 1.1, 4.409]], "Si": [[8.798, 3.58, 10.124], [10.06, 0.016, 8.347], [6.833, 9.531, 8.508], [6.716, 6.266, 1.108], [10.096, 2.637, 6.264], [9.787, 0.727, 5.009], [7.324, 6.222, 9.7], [7.908, 3.788, 3.271], [0.187, 8.757, 10.864], [1.808, 3.226, 1.689], [6.31, 6.856, 4.423], [5.058, 7.865, 1.63], [0.684, 10.445, 5.836], [3.593, 0.342, 0.663], [9.352, 6.459, 5.743], [4.813, 9.966, 7.348], [8.805, 4.406, 7.006], [3.96, 4.52, 8.684], [1.34, 0.855, 0.769], [5.615, 8.903, 3.58], [7.89, 0.344, 7.4], [5.261, 6.37, 6.45], [4.068, 8.12, 9.136], [8.807, 8.753, 10.491], [3.083, 5.066, 0.773], [0.554, 6.211, 4.944], [4.846, 1.267, 7.705], [1.199, 1.179, 3.108], [6.537, 0.004, 10.467], [0.509, 3.202, 9.182], [4.747, 9.452, 10.934], [2.803, 6.279, 9.807], [5.261, 4.146, 0.896], [4.213, 5.442, 4.224], [1.317, 7.722, 3.32], [7.374, 0.238, 1.687], [9.621, 7.719, 7.69], [2.312, 3.465, 5.965], [10.099, 5.628, 1.08], [2.628, 5.851, 6.077], [3.949, 1.998, 10.01], [3.183, 6.617, 2.453], [7.669, 10.728, 5.121], [10.714, 9.085, 2.223], [0.41, 3.897, 4.727], [2.35, 9.393, 4.525]]}}, "run_times": ["melt and quenches on learned NEPs in LAMMPS, and an anneal on PET-MAD-S 1.6, 6 runs (100 atoms): 3,920 to 4,036 s each on 4 vCPUs (AMD EPYC).", "r²SCAN+rVV10 relaxation in VASP, 6 runs (100 atoms): 272 to 557 s each on 16 vCPUs (AMD EPYC, Intel Xeon).", "r²SCAN response to a field in VASP, 2 runs (100 atoms): 1,123 to 1,375 s each on 16 vCPUs (AMD EPYC).", "r²SCAN+rVV10 force constants in VASP, 2 runs (100 atoms): 297 to 467 s each on 16 vCPUs (AMD EPYC, Intel Xeon).", "r²SCAN+rVV10 elastic constants in VASP, 6 runs (100 atoms): 546 to 952 s each on 16 vCPUs (AMD EPYC, Intel Xeon).", "HSE06 levels in VASP, 4 runs (100 atoms): 41 to 59 s each on 16 vCPUs (AMD EPYC, Intel Xeon).", "r²SCAN optical spectrum in VASP, 4 runs (100 atoms): 117 to 233 s each on 16 vCPUs (AMD EPYC, Intel Xeon).", "r²SCAN response to a field in VASP, with no result, 2 runs: 50 to 1,450 s each on 16 vCPUs (AMD EPYC)."]}